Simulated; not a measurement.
{"material": "amorphous As₃₈Si₂₉Se₃₃", "family": "selector and phase-change alloys", "design": {"base": "As", "second": "Se", "second_percent": 33, "third": "Si", "third_percent": 29, "fourth": null, "fourth_percent": 0}, "nominal_atomic_percent": {"As": 38.0, "Se": 33.0, "Si": 29.0}, "method": "One cell of this glass, which learned potentials quenched from the melt and DFT then relaxed. One cell's values scatter about the glass's. The melts were cooled under a load, which was chosen to bring six trial glasses near their measured densities. So fast a quench leaves more disorder than a real glass has, and the composition may really crystallise or unmix. VASP then calculated the cells in r²SCAN+rVV10 at one k-point, without spin. A cell counts as relaxed if no force is over 0.15 eV/Å. A learned potential proposes how the ions follow a strain or a field, and directions in which it slides are pinned. That can leave one cell's modulus a fifth too high. The moduli are Voigt's averages, an upper bound. Neighbours are counted within 0.4 Å of the sum of their covalent radii but not across four-membered rings, and their means are over the atoms. The mean bond length averages each kind of bond's median. The formation energy is from the elements' crystals and molecules, whose runs had their own cutoff and k-meshes, with no correction. The electrons' responses are plain r²SCAN's. The spectrum is of independent electrons on a finer mesh, with the empty bands raised by HSE06's shift. Tauc's line is fitted where α is 100,000 to 400,000 per cm. The index is at 1550 nm, from that spectrum alone. The index leaves out the defects' absorption, below the Tauc gap or under 0.25 eV in r²SCAN. A nearly gapless cell's index can be a fifth from the others'.", "check_against_measurements": {"summary": "Against measurements on chalcogenide films and glasses, this method's mean error, and its root-mean-square error in a change, were: density 3% low and 4% (32 cases, and 1 with no value); Young's modulus 14% low and 20% (32 cases); index 7% high and 11% (18 cases); dielectric constant κ 4% high and 24% (8 cases, and 2 with no value); Tauc gap 22% low and 29% (27 cases). Over amorphous materials of all sorts, they were 1% high and 2% for 50 bond lengths, and 1% high and 13% for 53 coordination numbers. Between like materials the Tauc gap did no better than predicting no change. There were too few cases to judge dielectric constant κ. No formation energy or thermal conductivity was compared.", "properties": {"density": {"bar": "met", "least_change_taken_as_resolved": "10%"}, "Young's modulus": {"bar": "missed, with an error in a change of 20%, against a bar of 13% and 44% for predicting no change", "least_change_taken_as_resolved": "22%"}, "refractive index": {"bar": "missed, with an error in a change of 11%, against a bar of 3.5% and 22% for predicting no change", "least_change_taken_as_resolved": "13%"}, "mean bond length": {"bar": "missed, with an error in a change of 2.7% among films, against a bar of 2% and 22% for predicting no change", "least_change_taken_as_resolved": "4%"}, "mean coordination number": {"bar": "missed, with an error in a change of 13% (15% among films), against a bar of 10% and 69% for predicting no change", "least_change_taken_as_resolved": "17%"}}, "failed": {"Tauc gap, between like materials": "an error in a change of 29%, against a bar of 9% and 24% for predicting no change"}}, "atoms_in_the_cell": {"As": 38, "Se": 33, "Si": 29}, "density_g_per_cm3": 3.817, "youngs_modulus_gpa": 31.077, "mean_coordination": 2.96, "mean_bond_length_angstrom": 2.378, "formation_energy_ev_per_atom": -0.135, "refractive_index": 2.806, "tauc_gap_ev": 1.675, "bulk_modulus_gpa": 21.375, "shear_modulus_gpa": 12.355, "hse06_gap_between_levels_at_gamma_ev": 1.018, "failures": ["It gave no response to a field. The electrons didn't reach self-consistency."], "structure_from_the_learned_potential": {"cubic_cell_side_angstrom": 13.964, "positions_angstrom": {"As": [[0.984, 8.559, 2.806], [11.02, 7.755, 5.631], [7.572, 6.073, 5.451], [2.281, 4.038, 11.551], [6.829, 9.266, 12.783], [2.286, 3.047, 9.27], [8.61, 13.478, 11.955], [0.203, 5.404, 5.534], [3.11, 5.196, 8.277], [10.844, 11.73, 7.604], [6.393, 11.413, 0.773], [1.062, 0.512, 10.81], [6.969, 13.608, 1.801], [2.106, 12.53, 9.607], [9.3, 9.892, 12.739], [7.338, 13.174, 8.587], [13.209, 4.834, 9.061], [12.087, 4.693, 2.257], [8.448, 12.094, 5.116], [7.387, 2.554, 3.22], [6.346, 13.001, 4.089], [6.977, 1.147, 5.184], [11.526, 4.478, 6.168], [9.872, 2.546, 3.61], [10.369, 4.901, 4.033], [9.608, 11.321, 3.11], [7.607, 10.034, 2.443], [1.732, 7.09, 4.694], [9.419, 13.204, 1.577], [7.465, 9.843, 5.548], [1.199, 8.264, 8.314], [8.432, 9.266, 7.816], [10.166, 6.352, 7.43], [3.022, 6.183, 10.553], [9.662, 11.489, 10.834], [4.314, 4.206, 5.133], [4.736, 8.756, 9.397], [2.648, 3.597, 3.419]], "Se": [[5.82, 5.592, 1.946], [2.592, 6.019, 0.369], [12.909, 10.182, 10.475], [4.917, 11.948, 11.321], [8.834, 6.362, 1.047], [9.703, 2.794, 6.737], [5.956, 2.708, 7.99], [4.578, 8.587, 2.765], [6.993, 5.894, 9.257], [10.666, 3.007, 1.303], [2.661, 11.984, 2.785], [0.626, 1.73, 0.44], [3.532, 13.433, 13.652], [5.586, 7.266, 6.136], [13.503, 10.277, 5.274], [11.652, 13.301, 5.961], [0.152, 11.854, 13.92], [2.901, 9.602, 13.571], [2.967, 0.917, 6.429], [11.354, 1.469, 9.26], [13.153, 2.352, 5.837], [12.408, 3.979, 12.464], [3.15, 1.244, 3.097], [13.911, 7.139, 12.163], [6.272, 6.928, 12.637], [10.342, 6.785, 11.02], [3.154, 10.223, 5.792], [5.321, 12.366, 7.546], [11.426, 8.576, 1.807], [5.641, 1.578, 11.318], [0.587, 12.432, 7.762], [4.357, 2.836, 0.098], [11.944, 0.182, 12.467]], "Si": [[6.54, 13.484, 10.823], [12.883, 8.716, 8.707], [2.856, 9.871, 3.572], [5.328, 6.756, 10.577], [1.256, 8.95, 6.078], [9.186, 8.267, 2.284], [11.5, 1.381, 6.964], [2.338, 11.64, 0.561], [4.399, 1.84, 9.391], [0.882, 5.949, 7.729], [8.471, 11.9, 13.749], [11.744, 6.711, 9.169], [11.865, 6.201, 12.631], [6.368, 4.599, 3.928], [8.841, 8.036, 4.636], [0.202, 13.928, 12.982], [2.83, 1.308, 0.86], [11.124, 6.47, 0.919], [3.732, 13.824, 8.346], [12.744, 0.005, 10.312], [6.527, 7.836, 8.137], [3.869, 4.513, 1.563], [12.732, 11.975, 9.087], [2.83, 8.077, 1.381], [4.932, 2.087, 6.023], [6.147, 10.138, 10.669], [11.884, 9.694, 6.788], [0.114, 5.005, 11.261], [7.872, 10.982, 9.368]]}}, "structure_relaxed_by_dft": {"cubic_cell_side_angstrom": 13.971, "positions_angstrom": {"As": [[0.972, 8.607, 2.789], [11.059, 7.801, 5.629], [7.667, 6.015, 5.394], [2.275, 3.983, 11.535], [6.847, 9.292, 12.786], [2.273, 2.987, 9.258], [8.585, 13.495, 11.987], [0.056, 5.482, 5.521], [3.099, 5.135, 8.22], [10.854, 11.777, 7.59], [6.34, 11.404, 0.794], [1.032, 0.575, 10.848], [6.957, 13.6, 1.845], [2.095, 12.598, 9.625], [9.318, 9.873, 12.733], [7.341, 13.192, 8.606], [13.196, 4.838, 9.059], [12.138, 4.712, 2.164], [8.46, 12.065, 5.138], [7.443, 2.521, 3.214], [6.329, 12.979, 4.132], [7.04, 1.126, 5.211], [11.491, 4.515, 6.14], [9.922, 2.54, 3.569], [10.399, 4.917, 3.949], [9.587, 11.258, 3.136], [7.564, 10.008, 2.43], [1.659, 7.086, 4.64], [9.411, 13.168, 1.624], [7.507, 9.792, 5.639], [1.191, 8.248, 8.305], [8.499, 9.23, 7.902], [10.194, 6.384, 7.411], [2.996, 6.128, 10.493], [9.677, 11.527, 10.877], [4.392, 4.22, 5.122], [4.746, 8.747, 9.365], [2.677, 3.597, 3.474]], "Se": [[5.841, 5.565, 1.909], [2.535, 5.993, 0.393], [12.949, 10.237, 10.464], [4.892, 11.934, 11.305], [8.832, 6.344, 0.969], [9.702, 2.861, 6.7], [5.993, 2.748, 8.018], [4.566, 8.453, 2.77], [7.067, 5.937, 9.392], [10.705, 2.998, 1.251], [2.799, 11.956, 2.769], [0.596, 1.717, 0.506], [3.547, 13.447, 13.664], [5.681, 7.202, 6.157], [13.53, 10.327, 5.286], [11.627, 13.396, 5.931], [0.178, 11.868, 13.937], [2.932, 9.591, 13.57], [3.013, 0.962, 6.422], [11.28, 1.471, 9.31], [13.169, 2.478, 5.96], [12.377, 3.968, 12.419], [3.159, 1.238, 3.135], [13.928, 7.123, 12.157], [6.009, 7.024, 12.729], [10.347, 6.849, 11.01], [3.17, 10.175, 5.799], [5.329, 12.367, 7.536], [11.396, 8.601, 1.748], [5.595, 1.563, 11.343], [0.579, 12.547, 7.763], [4.356, 2.813, 0.147], [11.913, 0.161, 12.508]], "Si": [[6.519, 13.48, 10.841], [12.902, 8.744, 8.723], [2.9, 9.841, 3.56], [5.293, 6.766, 10.594], [1.246, 8.936, 6.068], [9.157, 8.243, 2.225], [11.48, 1.425, 7.024], [2.368, 11.635, 0.558], [4.422, 1.838, 9.387], [0.869, 5.932, 7.73], [8.451, 11.888, 13.776], [11.763, 6.743, 9.187], [11.868, 6.204, 12.607], [6.427, 4.575, 3.882], [8.864, 8.028, 4.596], [0.174, 13.959, 13.017], [2.807, 1.287, 0.893], [11.118, 6.487, 0.86], [3.749, 13.844, 8.336], [12.721, 0.034, 10.349], [6.58, 7.807, 8.176], [3.861, 4.51, 1.576], [12.735, 12.039, 9.072], [2.809, 8.062, 1.364], [5.007, 2.106, 6.033], [6.14, 10.121, 10.662], [11.92, 9.73, 6.791], [0.118, 4.98, 11.253], [7.888, 11.001, 9.397]]}}, "run_times": ["melt and quench on a learned NEP in LAMMPS, and an anneal on PET-MAD-S 1.6, 6 runs (100 atoms): 1,059 to 1,905 s each on 4 vCPUs (AMD EPYC).", "r²SCAN+rVV10 relaxation in VASP, 6 runs (100 atoms): 368 to 755 s each on 16 vCPUs (AMD EPYC, Intel Xeon).", "r²SCAN response to a field in VASP (100 atoms): 1,552 s on 16 vCPUs (AMD EPYC).", "r²SCAN+rVV10 force constants in VASP (100 atoms): 609 s on 16 vCPUs (AMD EPYC).", "r²SCAN+rVV10 elastic constants in VASP, 6 runs (100 atoms): 642 to 1,315 s each on 16 vCPUs (AMD EPYC, Intel Xeon).", "HSE06 levels in VASP, 4 runs (100 atoms): 108 to 162 s each on 16 vCPUs (AMD EPYC, Intel Xeon).", "r²SCAN optical spectrum in VASP, 4 runs (100 atoms): 531 to 1,189 s each on 16 vCPUs (AMD EPYC).", "r²SCAN response to a field in VASP, with no result, 3 runs: 76 to 6,227 s each on 16 vCPUs (AMD EPYC)."]}